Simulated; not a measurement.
{"formula": "NbNiSn", "space_group": "F-43m", "property": "Bader charges", "method": {"name": "r²SCAN, with Bader's analysis of the density", "program": "our DFT code", "known_error": "In our tests on over 100 crystals, our DFT code's and VASP's mean charges of an element differed by 0.01 e in the median, and by about 0.3 e at most, in perchlorates, where our DFT code's match a calculation with all the electrons."}, "notes": ["A Bader charge is not an oxidation state: in a salt it's usually smaller, and in an alloy it also counts how the atoms share the space.", "Our own script averages the atoms' charges, and gives any maximum of the density on a bond between two like atoms of a non-metal or metalloid to those atoms.", "Electrons between the atoms, as in an electride, count as an atom's unless the density has a maximum there.", "The values leave out spin–orbit coupling."], "caution": "The crystal's structure or ground state is in some doubt; see the notes after the results.", "structure": {"cell": {"a": 5.974}, "sites": [["Nb", "4a", 0, 0, 0], ["Ni", "4c", 0.25, 0.25, 0.25], ["Sn", "4b", 0.5, 0.5, 0.5]], "relaxed_in": "r²SCAN", "starting_structure": "a calculated one from the Open Quantum Materials Database"}, "values": {"mean_charges_e": {"Nb": 1.11, "Ni": -0.94, "Sn": -0.17}, "mean_basin_volumes_Å3": {"Nb": 16.1, "Ni": 15.2, "Sn": 22.0}}, "ground_state": {"method": "r²SCAN", "program": "our DFT code", "energy_above_hull_meV_per_atom": 97, "magnetic_order": "none"}, "notes_on_the_results": {"notes": ["The remaining notes are on the crystal's structure and ground state.", "Learned potentials relaxed some other structures of this formula and put them higher, and DFT didn't calculate them, so one may still be lower."]}, "run_times": {"this_property": ["Our DFT code, r²SCAN single point with Bader charges (3 atoms, 16×16×16 k-mesh): 16 s on 4 vCPUs (AMD EPYC)."]}}